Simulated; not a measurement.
{"formula": "C10H8ClN3O4", "space_group": "P-1", "property": "electric field gradients and quadrupole couplings", "method": {"name": "r²SCAN+rVV10", "program": "dft", "known_error": "In our tests on 74 crystals, 83 quadrupole couplings of various elements lay typically 10% from the measured ones, and within 25% four times in five, though small ones can be far off."}, "notes": ["The gradients are for atoms at rest. Vzz is the tensor's principal value of largest size. A coupling is the size of eQVzz/h, for the isotope's tabulated quadrupole moment Q (Stone, IAEA, INDC(NDS)-0833, 2021). A site's number counts its element's sites in the structure's order.", "Our tests had no ²H, and no ¹⁴N in a molecule. Where water or a CH₃, NH₃ or NH₄ group turns, a measured coupling is an average, and can be far smaller."], "caution": "Some of these results are doubtful; see the notes after them.", "values": {"sites": {"C1": {"Vzz_1e21_V_per_m2": 3.17, "asymmetry": 0.42}, "C2": {"Vzz_1e21_V_per_m2": 1.93, "asymmetry": 0.91}, "C3": {"Vzz_1e21_V_per_m2": -3.57, "asymmetry": 0.27}, "C4": {"Vzz_1e21_V_per_m2": -2.75, "asymmetry": 0.35}, "C5": {"Vzz_1e21_V_per_m2": 3.13, "asymmetry": 0.93}, "C6": {"Vzz_1e21_V_per_m2": 2.25, "asymmetry": 0.18}, "C7": {"Vzz_1e21_V_per_m2": 3.18, "asymmetry": 0.27}, "C8": {"Vzz_1e21_V_per_m2": 2.08, "asymmetry": 0.38}, "C9": {"Vzz_1e21_V_per_m2": 5.27, "asymmetry": 0.1}, "C10": {"Vzz_1e21_V_per_m2": 0.76, "asymmetry": 0.37}, "H1": {"Vzz_1e21_V_per_m2": 2.86, "asymmetry": 0.02, "isotope": "2H", "quadrupole_coupling_size_MHz": 0.198, "highest_NQR_line_MHz": 0.149}, "H2": {"Vzz_1e21_V_per_m2": 2.55, "asymmetry": 0.07, "isotope": "2H", "quadrupole_coupling_size_MHz": 0.176, "highest_NQR_line_MHz": 0.135}, "H3": {"Vzz_1e21_V_per_m2": 2.61, "asymmetry": 0.08, "isotope": "2H", "quadrupole_coupling_size_MHz": 0.18, "highest_NQR_line_MHz": 0.139}, "H4": {"Vzz_1e21_V_per_m2": 2.81, "asymmetry": 0.03, "isotope": "2H", "quadrupole_coupling_size_MHz": 0.194, "highest_NQR_line_MHz": 0.147}, "H5": {"Vzz_1e21_V_per_m2": 3.02, "asymmetry": 0.05, "isotope": "2H", "quadrupole_coupling_size_MHz": 0.209, "highest_NQR_line_MHz": 0.159}, "H6": {"Vzz_1e21_V_per_m2": 2.8, "asymmetry": 0.03, "isotope": "2H", "quadrupole_coupling_size_MHz": 0.193, "highest_NQR_line_MHz": 0.146}, "H7": {"Vzz_1e21_V_per_m2": 2.7, "asymmetry": 0.1, "isotope": "2H", "quadrupole_coupling_size_MHz": 0.187, "highest_NQR_line_MHz": 0.145}, "H8": {"Vzz_1e21_V_per_m2": 2.75, "asymmetry": 0.04, "isotope": "2H", "quadrupole_coupling_size_MHz": 0.19, "highest_NQR_line_MHz": 0.145}, "O1": {"Vzz_1e21_V_per_m2": -21.8, "asymmetry": 0.78, "isotope": "17O", "quadrupole_coupling_size_MHz": 13.5, "highest_NQR_line_MHz": 3.69}, "O2": {"Vzz_1e21_V_per_m2": 14.9, "asymmetry": 0.35, "isotope": "17O", "quadrupole_coupling_size_MHz": 9.21, "highest_NQR_line_MHz": 2.7}, "O3": {"Vzz_1e21_V_per_m2": -15.0, "asymmetry": 0.01, "isotope": "17O", "quadrupole_coupling_size_MHz": 9.3, "highest_NQR_line_MHz": 2.79}, "O4": {"Vzz_1e21_V_per_m2": -21.7, "asymmetry": 0.78, "isotope": "17O", "quadrupole_coupling_size_MHz": 13.5, "highest_NQR_line_MHz": 3.69}, "N1": {"Vzz_1e21_V_per_m2": -9.8, "asymmetry": 0.2, "isotope": "14N", "quadrupole_coupling_size_MHz": 4.84, "highest_NQR_line_MHz": 3.87}, "N2": {"Vzz_1e21_V_per_m2": -4.02, "asymmetry": 0.3, "isotope": "14N", "quadrupole_coupling_size_MHz": 1.99, "highest_NQR_line_MHz": 1.64}, "N3": {"Vzz_1e21_V_per_m2": -1.63, "asymmetry": 0.57, "isotope": "14N", "quadrupole_coupling_size_MHz": 0.805, "highest_NQR_line_MHz": 0.719}, "Cl": {"Vzz_1e21_V_per_m2": 38.0, "asymmetry": 0.08, "Vzz_axis": "towards a neighbouring C", "isotope": "35Cl", "quadrupole_coupling_size_MHz": 75.0, "highest_NQR_line_MHz": 37.5}}}, "structure": {"cell": {"a": 6.215, "b": 7.615, "c": 12.516, "alpha": 94.16, "beta": 101.1, "gamma": 112.26}, "sites": [["C", "2i", 0.0217, 0.2532, 0.2387], ["C", "2i", 0.0418, 0.9135, 0.7163], ["C", "2i", 0.1085, 0.2454, 0.4616], ["C", "2i", 0.1379, 0.4267, 0.3111], ["C", "2i", 0.166, 0.1068, 0.7863], ["C", "2i", 0.2337, 0.622, 0.3028], ["C", "2i", 0.2957, 0.6038, 0.4824], ["C", "2i", 0.3314, 0.7314, 0.4091], ["C", "2i", 0.3368, 0.2735, 0.9685], ["C", "2i", 0.4333, 0.2282, 0.0778], ["H", "2i", 0.0148, 0.7466, 0.8491], ["H", "2i", 0.1447, 0.2477, 0.5504], ["H", "2i", 0.2113, 0.3413, 0.9728], ["H", "2i", 0.2903, 0.1323, 0.1107], ["H", "2i", 0.417, 0.8858, 0.4276], ["H", "2i", 0.445, 0.8415, 0.9305], ["H", "2i", 0.4797, 0.3641, 0.9336], ["H", "2i", 0.5323, 0.3622, 0.1362], ["O", "2i", 0.1422, 0.5876, 0.1159], ["O", "2i", 0.208, 0.0929, 0.8928], ["O", "2i", 0.2215, 0.2566, 0.7492], ["O", "2i", 0.3278, 0.876, 0.2116], ["N", "2i", -0.0022, 0.9159, 0.6057], ["N", "2i", 0.1789, 0.4185, 0.4243], ["N", "2i", 0.2343, 0.6993, 0.2044], ["Cl", "2i", 0.3717, 0.6459, 0.622]], "relaxed_in": "r²SCAN+rVV10", "starting_structure": "a measured one from the Crystallography Open Database"}, "ground_state": {"method": "r²SCAN+rVV10", "program": "dft", "energy_above_hull_meV_per_atom": 403, "magnetic_order": "none"}, "notes_on_the_results": {"notes": ["By Löwdin's projections, Cl's p orbital along the axis of Vzz holds 1.23 electrons, and the two across it 1.92 each on average. These counts move charge from anions to cations, so they compare only between sites with like neighbours, and to about 0.03 electron. In our tests such counts followed large changes of a gradient, but not always those of about 10%.", "Where the asymmetry is near 1, Vzz's sign and axis say little.", "The remaining notes are on the crystal's structure and ground state.", "In our tests on crystals of molecules, so narrow a gap in r²SCAN+rVV10 was typically 25 to 40% narrower than HSE06's, which may itself be too narrow."]}, "run_times": {"this_property": ["r²SCAN+rVV10 single point with electric field gradients (52 atoms, 90 k-points): 28 s on 16 vCPUs (Intel Xeon).", "r²SCAN+rVV10 single point (52 atoms, 90 k-points): 58 s on 16 vCPUs (Intel Xeon).", "Together these used 23 vCPU-minutes."]}}